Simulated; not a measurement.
{"formula": "Y4AsP2Se", "space_group": "P2/m", "property": "relaxed structure and formation energy", "method": {"name": "r²SCAN", "program": "dft", "known_error": "On compounds other than oxides and halides in our tests, it missed measured formation enthalpies by 0.06 eV per atom and volumes by 1.6% on average. Its competing phases and elements may have used any of our builds. Put on one zero, their energies agreed within 0.13 meV per atom in nine of ten, but about one magnetic run in fifty ended in another state."}, "notes": ["A learned potential took the relaxation's first steps, and DFT finished it. No distortion of lower symmetry was looked for, except any that an order of spins or orbitals brings, so the crystal may be unstable against one.", "The hull is built from a list of measured and predicted phases of these elements, in the same method. Most of those were relaxed by a learned potential and then loosely by DFT, which in a few left the potential's cell as it was.", "In our tests the cohesive energies of 22 transition metals missed by 0.4 eV per atom on average, and a compound carries its elements' errors in proportion.", "The states at the Fermi level are averaged over about 0.1 eV.", "A label such as Y1 counts that element's sites, in the structure's order.", "The formation energy is relative to hcp Y (ferromagnetic in r²SCAN, unlike the real metal; the moments lower that metal by about 40 meV per Y atom), black As (not its usual form), black P (measured enthalpies usually start from red P or else from white P, which lies higher) and trigonal Se.", "Our list of phases has no other structure of this formula, so none was compared."], "values": {"formation_energy_eV_per_atom": -1.968, "energy_above_hull_meV_per_atom": 0, "cohesive_energy_eV_per_atom": 5.55, "band_gap_eV": 0.0, "states_at_fermi_level_per_eV_per_atom": 0.21, "unenhanced_sommerfeld_coefficient_mJ_per_K2_per_mol_of_atoms": 0.49, "density_g_per_cm3": 5.03, "volume_Å3_per_atom": 23.57, "magnetic_order": "none", "dimensions_of_bonding": 3, "is_polar": false, "nearest_neighbours_Å": {"Y–P": 2.8, "Y–As": 2.89, "Y–Se": 2.93}, "neighbours": {"Y1": "3 P (2 at 2.80 and 1 at 2.84 Å), 1 As at 2.89 Å and 2 Se at 2.94 Å [YP₃AsSe₂ octahedron]", "Y2": "3 P (1 at 2.80 and 2 at 2.84 Å), 2 As at 2.89 Å and 1 Se at 2.93 Å [YP₃As₂Se octahedron]", "As": "6 Y at 2.89 Å", "P1": "6 Y at 2.80 Å", "P2": "6 Y at 2.84 Å", "Se": "6 Y (2 at 2.93 and 4 at 2.94 Å)"}, "shortest_distances_of_other_pairs_Å": {"Y–Y": 3.87}, "lowest_mixture_of_other_formulas": [{"formula": "Y3P2Se", "space_group": "P-3m1", "share_of_atoms": 0.5, "formation_energy_eV_per_atom": -2.01, "structure_is_from": "OQMD"}, {"formula": "Y6As5Se", "space_group": "C2/m", "share_of_atoms": 0.3, "formation_energy_eV_per_atom": -1.903, "structure_is_from": "Alexandria"}, {"formula": "Y6P5Se", "space_group": "C2/m", "share_of_atoms": 0.2, "formation_energy_eV_per_atom": -1.962, "structure_is_from": "Alexandria"}], "energy_above_that_mixture_meV_per_atom": 0}, "structure": {"cell": {"a": 7.011, "b": 4.052, "c": 7.034, "beta": 109.34}, "sites": [["Y", "2m", 0.2407, 0, 0.736], ["Y", "2n", 0.2491, 0.5, 0.2597], ["As", "1a", 0, 0, 0], ["P", "1f", 0, 0.5, 0.5], ["P", "1g", 0.5, 0, 0.5], ["Se", "1e", 0.5, 0.5, 0]], "relaxed_in": "r²SCAN", "before_relaxation": {"source": "a calculated one from the Alexandria database", "space_group": "P2/m", "cell": {"a": 7.019, "b": 4.053, "c": 7.046, "beta": 109.29}, "sites": [["Y", "2m", 0.2406, 0, 0.7353], ["Y", "2n", 0.2497, 0.5, 0.2603], ["As", "1a", 0, 0, 0], ["P", "1f", 0, 0.5, 0.5], ["P", "1g", 0.5, 0, 0.5], ["Se", "1e", 0.5, 0.5, 0]]}}, "notes_on_the_results": {"notes": ["Through its 1 As, 3 P and 2 Se, Y1 shares edges with 12 Y, and corners with 6 Y (Y–P/As/Se–Y 180°). Through its 2 As, 3 P and 1 Se, Y2 shares edges with 12 Y, and corners with 6 Y (Y–P/As/Se–Y 180°).", "No lower state came from starting with parallel spins."]}, "run_times": {"relaxation_and_ground_state": ["The learned potential PET-MAD, first guess at the structure, which DFT may not use (8 atoms): 14 s on 4 vCPUs (AMD EPYC).", "r²SCAN single point, 4 runs (8 atoms): from 10 s to 13 s (both of those: 168 k-points, spin-polarised, light settings) on 4 vCPUs (AMD EPYC), summing to 46 s.", "r²SCAN single point (8 atoms, 432 k-points): 10 s on 16 vCPUs (AMD EPYC).", "r²SCAN relaxation (8 atoms, 224 k-points, 4 steps): 9 s on 16 vCPUs (AMD EPYC).", "r²SCAN single point with band energies (8 atoms, 240 k-points, bands at 298 k-points): 10 s on 16 vCPUs (AMD EPYC).", "Together these used 12 vCPU-minutes."]}}